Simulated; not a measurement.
{"formula": "Ti8Ge2Sb", "space_group": "C2/m", "property": "electric field gradients and quadrupole couplings", "method": {"name": "r²SCAN", "program": "dft", "known_error": "In our tests on 74 crystals, none a known magnet or with a U, 83 quadrupole couplings lay typically 10% from the measured ones, but small ones can be far off, and in four salts with nearly degenerate d orbitals Fe's Mössbauer splittings were mostly 1.6 to 3 times too large."}, "notes": ["The gradients are for atoms at rest. Vzz is the tensor's principal value of largest size. A coupling is the size of eQVzz/h, for the isotope's tabulated quadrupole moment Q (Stone, IAEA, INDC(NDS)-0833, 2021). A site's number counts its element's sites in the structure's order.", "Spin–orbit coupling is left out, which can move the gradients at and beside Sb. In our tests it moved some heavy elements' by next to nothing, and Bi's in Bi₂Se₃ by over half.", "The gradients are those of the magnetic state, whose order, uneven filling of the orbitals or slight distortion can give a site a gradient or an asymmetry that the structure's symmetry forbids. Where it makes a site's atoms differ, the largest is given. An NQR line leaves out the hyperfine field of that order, which would split it.", "The remaining notes are on the crystal's structure and ground state.", "r²SCAN can give a metal moments that are too large, or that the real one lacks, and can choose the wrong order."], "caution": "Some of these results are doubtful; see the notes after them.", "values": {"sites": {"Ti1": {"Vzz_1e21_V_per_m2": 3.04, "asymmetry": 0.55, "isotope": "49Ti", "quadrupole_coupling_size_MHz": 18.2, "highest_NQR_line_MHz": 3.77}, "Ti2": {"Vzz_1e21_V_per_m2": 1.2, "asymmetry": 0.01, "isotope": "49Ti", "quadrupole_coupling_size_MHz": 7.2, "highest_NQR_line_MHz": 1.54}, "Ti3": {"Vzz_1e21_V_per_m2": -5.35, "asymmetry": 0.08, "isotope": "49Ti", "quadrupole_coupling_size_MHz": 32.0, "highest_NQR_line_MHz": 6.84}, "Ti4": {"Vzz_1e21_V_per_m2": -2.0, "asymmetry": 0.52, "isotope": "49Ti", "quadrupole_coupling_size_MHz": 11.9, "highest_NQR_line_MHz": 2.48}, "Ge": {"Vzz_1e21_V_per_m2": 4.98, "asymmetry": 0.38, "isotope": "73Ge", "quadrupole_coupling_size_MHz": 23.6, "highest_NQR_line_MHz": 3.89}, "Sb": {"Vzz_1e21_V_per_m2": -7.21, "asymmetry": 0.26, "Vzz_axis": "at 14° to its shortest bond (to Ti)", "isotope": "121Sb", "quadrupole_coupling_size_MHz": 94.6, "highest_NQR_line_MHz": 28.0}}}, "structure": {"cell": {"a": 13.959, "b": 4.365, "c": 6.948, "beta": 118.75}, "sites": [["Ti", "4i", 0.0931, 0, 0.454], ["Ti", "4i", 0.1802, 0, 0.9053], ["Ti", "4i", 0.3365, 0, 0.7633], ["Ti", "4i", 0.4681, 0, 0.256], ["Ge", "4i", 0.3012, 0, 0.3439], ["Sb", "2a", 0, 0, 0]], "relaxed_in": "r²SCAN", "starting_structure": "a calculated one from the Alexandria database"}, "ground_state": {"method": "r²SCAN", "program": "dft", "energy_above_hull_meV_per_atom": 76, "magnetic_order": "antiferromagnetic"}, "notes_on_the_results": {"notes": ["By Löwdin's projections, Sb's p orbital along the axis of Vzz holds 1.30 electrons, and the two across it 1.28 each on average. These counts move charge from anions to cations, so they compare only between sites with like neighbours, and to about 0.03 electron. In our tests an imbalance of under 0.2 electron followed the gradient poorly.", "At Ti1, Ti2, Ti3, Ti4 and Ge, a coarser mesh of k-points may change the gradient by up to a quarter, or by 0.04 × 10²¹ V/m² where it is small."]}, "run_times": {"this_property": ["r²SCAN single point with electric field gradients, 2 runs (22 atoms, spin-polarised): 70 s (240 k-points) and 2.1 min (504 k-points) on 16 vCPUs (AMD EPYC).", "r²SCAN single point (22 atoms, 240 k-points, spin-polarised): 2.0 min on 16 vCPUs (AMD EPYC).", "Together these used 85 vCPU-minutes."]}}